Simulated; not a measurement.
{"formula": "CsKPbCl6", "space_group": "P312", "property": "point defect", "of": {"defect": "Pb vacancy"}, "method": {"name": "r²SCAN+rVV10 supercell at one k-point, searched from several starting structures in PBEsol, corrected for its size, and set against HSE06's band edges", "program": "VASP 6.6.1, with our DFT code for the band edges and the permittivity, and pydefect 0.10.1 for the correction"}, "notes": ["The band edges are HSE06's, by our DFT code, 3.0 eV apart. Aligned by the mean electrostatic potential, HSE06's valence-band top lies 0.62 eV below r²SCAN+rVV10's, and its conduction-band bottom 0.25 eV above r²SCAN+rVV10's, whose gap is 2.16 eV with the supercell's settings. These values leave out spin–orbit coupling, which widens the ground state's gap by 0.02 eV. Unless it is said below, a deep level stays put while those edges move, so its depth changes by that edge's shift.", "The remaining notes are on the crystal's structure and ground state.", "The gap of a halide in r²SCAN+rVV10 is typically 25 to 35% too narrow, by our tests."], "caution": "Some of these results are doubtful; see the notes after them.", "values": {"stable_charges": null, "transition_levels": null, "formation_energy_with_fermi_level_at_valence_band_top_eV": null, "formation_energy_with_fermi_level_in_mid_gap_eV": null}, "structure": {"cell": {"a": 7.59, "c": 6.743}, "sites": [["Cs", "1a", 0, 0, 0], ["K", "1d", "1/3", "2/3", 0.5], ["Pb", "1f", "2/3", "1/3", 0.5], ["Cl", "6l", 0.4, 0.0542, 0.7192]], "relaxed_in": "r²SCAN+rVV10", "starting_structure": "a calculated one from the Alexandria database"}, "ground_state": {"method": "r²SCAN+rVV10", "program": "our DFT code", "energy_above_hull_meV_per_atom": 95, "magnetic_order": "none"}, "notes_on_the_results": {"notes": ["The perfect crystal gains by a distortion that a defect or a carrier set off in another calculation, so it is probably unstable at 0 K, and these numbers are for the undistorted form.", "Charges from +2 to −4 were calculated, in a supercell of 54 atoms whose images lie 13.1 Å apart. There, at one mean-value k-point, away from Γ, VASP relaxed ten defect structures with PBEsol, and then, with r²SCAN+rVV10, the best at each charge that the defect held. A relaxation stops, often at its first step in the second functional, once it is predicted to gain under 4 meV more in the first or 8 meV in the second, and that gain is counted. One that runs out of steps may have up to 50 meV left. The size correction (after Kumagai and Oba) uses a static permittivity taken as 4.8 to 7.6 by axis. In our DFT code's perturbation theory with r²SCAN a polar vibration is imaginary, at 32i cm⁻¹, so the crystal has no static permittivity of its own, and that vibration is taken as real and very soft.", "The defect's levels aren't settled, since at a charge of −4 a run didn't finish or didn't settle, and at a charge of −2 the whole cell rearranged. Started from the same rearrangement, the perfect supercell gains nothing that matters in PBEsol, so the rearrangement is the defect's own, and reaches too far for this cell.", "These further numbers aren't settled. A state at a charge of −2 isn't counted, since the whole cell rearranged. r²SCAN+rVV10 has only that state, and so no level. The formation energy in mid-gap is then 2.43 eV, under the conditions of growth that favour the defect most."], "on_the_method": {"known_error": "This sort of defect wasn't checked systematically, but donors' levels deeper than 0.1 eV were 0.4 eV from measured ones on average, and anion vacancies' 0.6 eV; formation energies were 0.5 eV off for Schottky and Frenkel pairs, nearly all in halides, and a like calculation of neutral oxygen vacancies was 0.8 eV off."}}, "run_times": {"this_property": ["Our DFT code, r²SCAN single point, 2 runs (9 atoms): 8 s (36 k-points) and 13 s (150 k-points) on 4 vCPUs (Intel Xeon).", "Our DFT code, r²SCAN single point with band energies, 3 runs (9 atoms): from 14 s (80 k-points, bands at 4 k-points) to 17 s (36 k-points, bands at 22 k-points) on 4 vCPUs (Intel Xeon), summing to 47 s.", "Our DFT code, HSE06 single point with band energies (9 atoms, 36 k-points, bands at 2 k-points): 2.1 min on 16 vCPUs (Intel Xeon).", "Our DFT code, r²SCAN DFPT Γ-point phonons, permittivity and Born charges with their ground state (9 atoms, 4×4×4 k-mesh, further k-points of its own for the field's response): 39 s on 16 vCPUs (Intel Xeon).", "pydefect, finite-size charge corrections, 11 runs: 2 to 4 s each on 4 vCPUs (AMD EPYC), summing to 25 s.", "Its runs, timed or not, include those on the perfect crystal, and any on an element, but not those behind its hull of competing phases."]}}